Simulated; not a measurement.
{"title": "SF₆ breaking its S–F bond, on bare anatase TiO₂(101)", "sort": "an etchant's dissociation", "process": "chemical etching, by neutral molecules or atoms in a vacuum, with no ions, light or solvent", "equation": "the surface + SF₆(g) → F (on 1 Ti) + SF₅ (on 1 O)", "notation": "A star marks an atom that is bound to the rest of the solid, a dot a dangling bond, and (g) one molecule or atom in the gas.", "surface": "bare anatase TiO₂(101).", "molecules": ["SF₆, sulfur hexafluoride"], "series": [{"series": "A molecule breaks one of its bonds on a bare surface (the surface: bare anatase TiO₂(101))", "what_changes": "the etchant", "here": "SF₆"}, {"series": "A molecule breaks one of its bonds on a bare surface (the etchant: SF₆)", "what_changes": "the surface and its site", "here": "bare anatase TiO₂(101)"}], "method": {"slab": "The slab was cut from the bulk crystal, with 4 corrugated layers, of which the lowest is held. Its back is bare and relaxed. For this record DFT relaxed all but the 36 held atoms of the slab's 144 (Ti₄₈O₉₆), in a periodic cell of 11.33 by 10.25 Å at 90° (1.16 nm²) that is 30 Å high.", "dft": "Plane-wave PAW DFT, with a cutoff of 570 eV (around which the plane waves fade out), the Γ point alone, Gaussian smearing of 0.01 eV and a dipole correction. Each gas is one molecule in a box, at the same cutoff. Structures were converged on r²SCAN+rVV10's own forces, to 0.03 eV/Å unless a doubt says otherwise, by our optimiser, in which a learned potential only chooses the next point. Each energy is then a single point with a search for lower electronic states, magnetic ones included. The values in HSE06-D3(BJ), rev-vdW-DF2 and RPBE are such single points on r²SCAN+rVV10's structures, and not those methods' own minima or saddles. RPBE has no dispersion term, so can put a state that dispersion binds, as it does a large adsorbed molecule, far too high.", "search": "Paths were searched with the potential PET-MAD (PET-MAD-S 1.6, learned from r²SCAN without spin), with D3(BJ) added. From 2 choices of reacting atoms it relaxed 112 poses with the bonds half made, tried to climb from 16 of them to saddles, and drove the bonds from 10 other starts, and found 4 paths, repeats included. 2 of the lowest paths were then tried in DFT. The record gives one that runs downhill from the gas if there is one, and otherwise the lowest, preferring those without side reactions. Each saddle has a negative curvature in DFT, and was followed down on both sides. A lower path, or another reaction altogether, may exist. Any barrier between the gas and the path's start wasn't searched for in DFT. Beside those counts, a second search from 40 new starts, with another learned potential, offered DFT no further path. The lowest product was sought from poses of the whole gas, and then by 652 relaxations in another learned potential, with the fragments set down at random sites or as in like cases' products. DFT relaxed 2 of the forms that those searches gave. The times that are listed leave out those searches' runs on the potentials.", "zero_point_terms": "They are harmonic, from the vibrations of 14 atoms at and around the reacting bonds, with all the others held.", "warnings": "The optimiser's points go through the program's interface for dynamics, which can warn of a trajectory's energy whenever the search jumps to an unrelated structure. A real change of electronic state at a given structure shows against its single point, and is then listed as a doubt."}, "known_errors": ["This sort of step hasn't been checked against measurements. Where 17 saddles from the same search were set against experiments, mostly for small molecules on silicon and metals, r²SCAN+rVV10's energy from the gas was off by 0.38 eV on average (70% of their mean size), and too low in 16.", "In a random 44 steps with a whole barrier, a harder search from another seed moved that by a mean 0.04 eV (3%), and lowered no highest saddle by over 0.05 eV, but in two it found only a barrier 0.3 or 0.5 eV (5 or 48%) higher. Of eight with a partial or stray path, it lowered one by 1.05 eV (75% of those barriers' mean). Of 11 with no barrier, it gave a saddle in one. ", "Energies are electronic ones, extrapolated to no smearing, with no zero-point, thermal or entropy terms and no spin–orbit coupling. They hold for this slab and coverage, and the slab's size wasn't varied for this case.", "The usual search tries only some starts, at nearby pairs of sites, so for a dissociation it can miss a much easier route, such as an attack from another side or by a farther atom."], "reacting_bonds": {"mechanism_searched": "One S–F bond parts. The halves were drawn towards open atoms of the surface, but are free to end anywhere, or to part further.", "site_and_mechanism": "with F drawn to Ti and S to O", "bonds_to_break": ["F146–S145"], "pairs_that_the_search_drew_together": ["Ti133–F146", "O139–S145"]}, "outcome": "One saddle was found on the path.", "values": [{"quantity": "barrier", "definition": "The energy of the saddle less that of the path's start.", "eV": {"r²SCAN+rVV10": 2.41, "HSE06-D3(BJ)": 2.71, "rev-vdW-DF2": 2.24, "RPBE": 2.47}, "agreement": "The slab's 3 methods with dispersion span 0.47 eV, or 20% of r²SCAN+rVV10's value.", "zero_point_term_to_add_eV": {"r²SCAN+rVV10": -0.06}}, {"quantity": "saddle's energy from the gas", "definition": "The energy of the saddle less that of the reactants apart. It's negative where the saddle lies below the gas's level.", "eV": {"r²SCAN+rVV10": 2.05, "HSE06-D3(BJ)": 2.37, "rev-vdW-DF2": 2.01, "RPBE": 2.7}, "agreement": "The slab's 3 methods with dispersion agree on the sign, and span 0.36 eV, or 18% of r²SCAN+rVV10's value. RPBE, without dispersion, has the same sign as r²SCAN+rVV10.", "zero_point_term_to_add_eV": {"r²SCAN+rVV10": -0.05}}, {"quantity": "reverse barrier", "definition": "The energy of the saddle less that of the path's end.", "eV": {"r²SCAN+rVV10": 3.36, "HSE06-D3(BJ)": 3.59, "rev-vdW-DF2": 3.06, "RPBE": 2.81}, "agreement": "The slab's 3 methods with dispersion span 0.53 eV, or 16% of r²SCAN+rVV10's value.", "zero_point_term_to_add_eV": {"r²SCAN+rVV10": -0.05}}, {"quantity": "largest rise", "definition": "Each method's own largest rise from one state to a later one, between the reactants and the products, among the states that it calculated. In r²SCAN+rVV10 it's from the path's start to the saddle.", "eV": {"r²SCAN+rVV10": 2.41, "HSE06-D3(BJ)": 2.71, "rev-vdW-DF2": 2.24, "RPBE": 2.7}, "agreement": "The slab's 3 methods with dispersion span 0.47 eV, or 20% of r²SCAN+rVV10's value.", "zero_point_term_to_add_eV": {"r²SCAN+rVV10": -0.06}}, {"quantity": "adsorption energy", "definition": "The energy of the path's start less that of the reactants apart. It's negative where the gas binds, before it reacts. Only places near the reacting sites were searched.", "eV": {"r²SCAN+rVV10": -0.36, "HSE06-D3(BJ)": -0.33, "rev-vdW-DF2": -0.23, "RPBE": 0.23}, "agreement": "The slab's 3 methods with dispersion agree on the sign, and span 0.13 eV, or 36% of r²SCAN+rVV10's value. RPBE, without dispersion, has the opposite sign to r²SCAN+rVV10.", "zero_point_term_to_add_eV": {"r²SCAN+rVV10": 0.01}}, {"quantity": "reaction energy", "definition": "The energy of the path's end less that of the reactants apart. It's negative where the step releases energy. The product is the minimum in which this path ends, and may not be the lowest.", "eV": {"r²SCAN+rVV10": -1.31, "HSE06-D3(BJ)": -1.22, "rev-vdW-DF2": -1.05, "RPBE": -0.11}, "agreement": "The slab's 3 methods with dispersion agree on the sign, and span 0.26 eV, or 20% of r²SCAN+rVV10's value. RPBE, without dispersion, has the same sign as r²SCAN+rVV10.", "zero_point_term_to_add_eV": {"r²SCAN+rVV10": 0.0}}], "rate_constants": {"about": "log₁₀ of rates in s⁻¹ over one saddle at one site, by harmonic transition-state theory. Each takes its method's energies, and r²SCAN+rVV10's quantum vibrations of the atoms that the zero-point terms cover, with those under 50 cm⁻¹ raised to that. The spread is that of the methods with dispersion. It isn't the whole error, since tunnelling, other paths, anharmonic motion and the other atoms' entropy are left out. None is given where a barrier is too low for the theory, or from a molecule that the method binds by under 3kT. They haven't been checked against measurements, and aren't rates of growth or etching.", "tables": [{"of": "From the gas over the saddle. It's for a free site and an ideal gas at 1 Torr, and holds while adsorbed molecules mostly desorb again. None is given where they would mostly fill the site.", "rates": [{"celsius": 25, "log10_per_second": {"r²SCAN+rVV10": -32.5, "HSE06-D3(BJ)": -38.0, "rev-vdW-DF2": -31.9, "RPBE": -43.6}, "spread_in_decades": 6.1}, {"celsius": 250, "log10_per_second": {"r²SCAN+rVV10": -17.4, "HSE06-D3(BJ)": -20.5, "rev-vdW-DF2": -17.0, "RPBE": -23.6}, "spread_in_decades": 3.5}, {"celsius": 600, "log10_per_second": {"r²SCAN+rVV10": -9.1, "HSE06-D3(BJ)": -10.9, "rev-vdW-DF2": -8.9, "RPBE": -12.8}, "spread_in_decades": 2.0}]}, {"of": "From the path's start over the saddle. The molecule can desorb instead, so this doesn't rank gases by how readily they react.", "rates": [{"celsius": 25, "log10_per_second": {"r²SCAN+rVV10": -27.5, "HSE06-D3(BJ)": -32.5, "rev-vdW-DF2": -24.6, "RPBE": null}, "spread_in_decades": 7.9}, {"celsius": 250, "log10_per_second": {"r²SCAN+rVV10": -10.2, "HSE06-D3(BJ)": -13.1, "rev-vdW-DF2": -8.6, "RPBE": null}, "spread_in_decades": 4.5}, {"celsius": 600, "log10_per_second": {"r²SCAN+rVV10": -1.0, "HSE06-D3(BJ)": -2.7, "rev-vdW-DF2": null, "RPBE": null}}]}, {"of": "Backwards from the path's end over the saddle.", "rates": [{"celsius": 25, "log10_per_second": {"r²SCAN+rVV10": -42.8, "HSE06-D3(BJ)": -46.7, "rev-vdW-DF2": -37.7, "RPBE": -33.5}, "spread_in_decades": 9.0}, {"celsius": 250, "log10_per_second": {"r²SCAN+rVV10": -18.5, "HSE06-D3(BJ)": -20.7, "rev-vdW-DF2": -15.6, "RPBE": -13.2}, "spread_in_decades": 5.1}, {"celsius": 600, "log10_per_second": {"r²SCAN+rVV10": -5.5, "HSE06-D3(BJ)": -6.8, "rev-vdW-DF2": -3.8, "RPBE": -2.4}, "spread_in_decades": 3.0}]}]}, "notes": ["A separate search over sites and conformers found no product of this equation alone that lies more than 0.05 eV below this path's."], "states": {"about": "All of these are r²SCAN+rVV10's, unless a key names another method. An atom's number is its place in the cell, and a bonded neighbour is any atom within about 1.3 times the sum of the covalent radii, which at a saddle can be a mere contact. Energies count from the surface before the step, with any arriving gas far away. An imaginary wavenumber is from DFT's curvature along a direction that the optimiser's model gave, so its size is a lower limit. A slab's gap and edges are those of the whole thin slab at its k-points, surface states and underside included, so they aren't the material's own. Where a molecule has no bound empty level, its LUMO is a state of its box. The dipole is the whole cell's, and is positive where its positive end is on top.", "in_order": [{"state": "the surface before the step", "is": "a minimum", "bonded_neighbours_Å": {"Ti133": "O109 1.77, O139 1.82, O127 1.97, O128 1.97, O123 2.03", "O139": "Ti133 1.82, Ti115 1.83"}, "bader_charges_e": {"Ti133": 2.29, "O139": -1.04}, "gap_eV": {"r²SCAN+rVV10": 2.89, "HSE06-D3(BJ)": 4.03}, "band_edges_from_the_vacuum_eV": {"r²SCAN+rVV10": {"highest_filled": -7.85, "lowest_empty": -4.96}, "HSE06-D3(BJ)": {"highest_filled": -8.58, "lowest_empty": -4.55}}, "dipole_e_Å": 0.0}, {"state": "the arriving gas", "is": "a molecule of SF₆", "lengths_Å": {"F146–S145": 1.57}, "bonded_neighbours_Å": {"S145": "F147 1.57, F151 1.57, F149 1.57, F150 1.57, F146 1.57, F148 1.57", "F146": "S145 1.57"}, "bader_charges_e": {"S145": 4.15, "F146": -0.69}, "homo_lumo_gap_eV": {"r²SCAN+rVV10": 8.23, "HSE06-D3(BJ)": 10.01}}, {"state": "the path's start", "is": "a minimum", "energy_eV": -0.36, "lengths_Å": {"F146–S145": 1.61, "Ti133–F146": 2.56, "O139–S145": 3.97}, "bonded_neighbours_Å": {"Ti133": "O109 1.78, O139 1.83, O128 1.97, O127 1.97, O123 2.03", "O139": "Ti133 1.83, Ti115 1.83", "S145": "F147 1.57, F150 1.57, F151 1.57, F149 1.57, F148 1.57, F146 1.61", "F146": "S145 1.61"}, "bader_charges_e": {"Ti133": 2.31, "O139": -1.04, "S145": 4.15, "F146": -0.71, "sum over the atoms from the gas": -0.01}, "gap_eV": {"r²SCAN+rVV10": 2.89, "HSE06-D3(BJ)": 4.03}, "dipole_e_Å": 0.18}, {"state": "the saddle", "is": "a saddle", "energy_eV": 2.05, "lengths_Å": {"F146–S145": 2.39, "Ti133–F146": 1.91, "O139–S145": 2.58}, "imaginary_wavenumber_per_cm": 218, "bonded_neighbours_Å": {"Ti133": "O109 1.89, O139 1.91, O127 1.97, O128 1.98, O123 1.99, F146 1.91", "O139": "Ti115 1.84, Ti133 1.91", "S145": "F149 1.53, F148 1.54, F151 1.56, F147 1.56, F150 1.57", "F146": "Ti133 1.91"}, "bader_charges_e": {"Ti133": 2.38, "O139": -1.04, "S145": 3.91, "F146": -0.65, "sum over the atoms from the gas": -0.03}, "gap_eV": {"r²SCAN+rVV10": 0.93, "HSE06-D3(BJ)": 1.87}, "dipole_e_Å": 0.65}, {"state": "the path's end", "is": "a minimum", "energy_eV": -1.31, "lengths_Å": {"F146–S145": 3.18, "Ti133–F146": 1.77, "O139–S145": 1.58}, "bonded_neighbours_Å": {"Ti133": "F146 1.77, O123 1.88, O127 1.96, O128 1.96, O109 2.01, O139 2.21", "O139": "S145 1.58, Ti115 2.10, Ti133 2.21", "S145": "F147 1.57, F148 1.57, F151 1.59, F150 1.63, F149 1.63, O139 1.58", "F146": "Ti133 1.77"}, "bader_charges_e": {"Ti133": 2.4, "O139": -1.33, "S145": 4.02, "F146": -0.6, "sum over the atoms from the gas": -0.05}, "gap_eV": {"r²SCAN+rVV10": 2.88, "HSE06-D3(BJ)": 4.02}, "dipole_e_Å": -0.4, "other_bonds_since_the_reactants": "Ti133–O139 parted"}]}, "structures": {"about": "Positions in Å of the reacting groups and the atoms that hold them, with the vacuum along +z. The minima and saddles are r²SCAN+rVV10's. The slab is periodic in its plane, so two bonded atoms may be printed a cell apart.", "the path's start": "O109 1.88 1.96 16.44; Ti115 1.88 3.79 17.40; O123 1.89 -0.94 17.38; O127 -0.01 0.51 18.15; O128 3.78 0.52 18.12; Ti133 1.89 1.02 17.95; O139 1.89 2.63 18.81; S145 2.69 -0.03 21.66; F146 1.93 -0.13 20.24; F147 2.37 -1.54 21.90; F148 1.33 0.38 22.33; F149 4.04 -0.44 20.96; F150 3.00 1.48 21.37; F151 3.42 0.06 23.04", "the saddle": "O109 1.88 2.01 16.52; Ti115 1.89 3.81 17.37; O123 1.89 -0.90 17.40; O127 -0.04 0.53 18.09; O128 3.81 0.54 18.09; Ti133 1.88 0.96 18.10; O139 1.88 2.72 18.84; S145 2.15 2.55 21.40; F146 1.90 0.64 19.98; F147 2.19 1.18 22.15; F148 0.61 2.47 21.31; F149 3.61 2.38 20.96; F150 2.12 4.00 20.81; F151 2.32 3.21 22.79", "the path's end": "O109 1.89 2.11 16.63; Ti115 1.89 3.93 17.21; O123 1.89 -0.83 17.36; O127 -0.05 0.58 18.08; O128 3.83 0.58 18.08; Ti133 1.89 0.86 18.20; O139 1.89 2.90 19.03; S145 1.89 3.45 20.51; F146 1.89 0.33 19.89; F147 3.02 2.46 20.97; F148 0.75 2.46 20.97; F149 3.03 4.56 20.16; F150 0.75 4.56 20.16; F151 1.89 4.06 21.98"}, "run_times": ["search for the step's paths with the learned potential PET-MAD and D3(BJ) (151 atoms): 2,342 s on 16 vCPUs (Intel Xeon).", "starts for a second search with the learned potential PET-MAD and D3(BJ) (151 atoms): 569 s on 8 vCPUs (Intel Xeon).", "searches for saddles and their ends with a learned potential, and not DFT (151 atoms): 53 s on one shared H100.", "r²SCAN+rVV10 relaxation, with the learned potential PET-MAD choosing the steps, 6 runs (144 to 151 atoms): 66 to 481 s each on 16 vCPUs (AMD EPYC 9755, Intel Xeon, Intel Xeon 6975P-C).", "r²SCAN+rVV10 single point, with a search for lower electronic states, 9 runs (144 to 151 atoms): 89 to 252 s each on 16 vCPUs (AMD EPYC, AMD EPYC 9755, Intel Xeon, Intel Xeon 6975P-C).", "r²SCAN+rVV10 relaxation of a molecule in the DFT code, with the learned potential PET-MAD choosing the steps (7 atoms): 19 s on 8 vCPUs (AMD EPYC).", "r²SCAN+rVV10 single point of a molecule in the DFT code, with a search for lower electronic states (7 atoms): 17 s on 8 vCPUs (AMD EPYC).", "r²SCAN+rVV10 search for saddles and their ends in the DFT code, with the learned potential PET-MAD choosing the steps (151 atoms): 1,382 s on 16 vCPUs (AMD EPYC).", "rev-vdW-DF2 single point of a molecule in the DFT code, with a search for lower electronic states (7 atoms): 13 s on 8 vCPUs (AMD EPYC).", "RPBE single point of a molecule in the DFT code, with a search for lower electronic states (7 atoms): 8 s on 8 vCPUs (AMD EPYC).", "HSE06-D3(BJ) single point of a molecule in the DFT code, with a search for lower electronic states (7 atoms): 31 s on 8 vCPUs (AMD EPYC).", "rev-vdW-DF2 single point, with a search for lower electronic states (144 atoms): 51 s on 16 vCPUs (AMD EPYC).", "RPBE single point, with a search for lower electronic states (144 atoms): 33 s on 16 vCPUs (AMD EPYC).", "HSE06-D3(BJ) single point, with a search for lower electronic states (144 atoms): 17 s on one H200.", "rev-vdW-DF2 single points on 3 structures in the DFT code, with a search for lower electronic states (151 atoms): 283 s on 16 vCPUs (Intel Xeon).", "RPBE single points on 3 structures in the DFT code, with a search for lower electronic states (151 atoms): 175 s on 16 vCPUs (AMD EPYC).", "HSE06-D3(BJ) single points on 3 structures in the DFT code, with a search for lower electronic states (151 atoms): 53 s on one H200.", "r²SCAN+rVV10 force constants by finite differences in the DFT code, 4 runs (144 to 151 atoms): 353 to 930 s each on 16 vCPUs (AMD EPYC).", "r²SCAN+rVV10 force constants by finite differences in the DFT code (7 atoms): 94 s on 8 vCPUs (AMD EPYC)."]}